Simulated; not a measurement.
{"property": "XPS core-level shifts at a defect", "host": "zinc-blende InP", "formula": "InP", "space_group": "F-43m", "defect": "O on a site of P next to P on a site of In", "symbol": "O_P–P_In(+3)", "charge": 3, "series": ["Core-level shifts of O in zinc-blende InP", "Core-level shifts of the host's atoms around a guest on a site of P next to P on a site of In in zinc-blende InP"], "method": "Every value is calculated by DFT, and not measured, in the plane-wave PAW program VASP 6.6.1. The cell has 216 sites, on a lattice from r²SCAN in our DFT code, with one mean-value k-point, a cutoff of 410 eV and the PAW files In, O and P_GW. The In that gets a hole has In_d instead, whose d shell is in the valence, both with the hole and without, but not in the relaxation or the table of atoms. The start is the lowest state of this charge in an earlier search of many sites, shapes and spins, in r²SCAN and HSE06. Its relaxation is in the meta-GGA r²SCAN, as a closed shell. That state's bonds, charges and core levels are used to choose at most three atoms, within 5.5 Å of the defect. On that structure, r²SCAN, the screened hybrid HSE06 and the GGA PBEsol give each one's binding energy as the difference of two total energies (ΔSCF), without and with a whole core hole. Its electron leaves the cell, the valence electrons relax, and the atoms and the other core electrons are held. The hole has no spin, and there is no spin–orbit coupling. Such an energy holds a constant of the PAW file, so only its shift is given, from a reference in the same supercell. Our own code aligns each cell with the perfect one by its far atoms' core levels, and takes out the potential of a charged defect's images, as Kumagai and Oba's point charges (Phys. Rev. B 89, 195205) in the crystal's calculated static permittivity. Bader charges are from critic2, with the smooth valence density summed in the whole density's basins, so they can differ from all-electron ones. The warm-ups start from neutral atoms' density, which in a charged cell draws a harmless warning from VASP's mixer (BRMIX).", "definitions": "A positive shift is to a higher binding energy. It's that between two peaks of one sample, with one Fermi level, in the limit of few defects. A defect that moves the Fermi level also moves all the peaks together, which isn't counted. A charged defect's own potential is counted, with no screening by free carriers or by a nearby defect of the other sign. The initial-state part is from the Kohn–Sham core level in the ground state, and the screening part is the rest, which is negative where the electrons screen the hole better than at the reference. The final state is the one that an SCF with a closed shell reached, and there are no satellites, widths or intensities. Few atoms lie beside a dilute defect, so a shift doesn't show that its peak could be seen. A small v is a vacancy.", "lab_check": "This method missed its lab check, whose mark was a mean miss of 25%. On 36 shifts of a host's atom with one or two known bonds changed, r²SCAN's mean miss was 0.63 eV, or 56% of the measured shifts' mean size (59% in HSE06 and 52% in PBEsol). Of the 34 that were measured at 0.3 eV or more, it gave 33 the right sign and 1 almost no shift, but it gave the smaller shift of Si–H in silicon the wrong sign. All are lines of O, C, Si, Ge or As, so no metal's line was checked, and none was measured at a lone defect in a bulk crystal. They are of the same bond at a surface, at an interface or in a film, where its strain, screening and charge differ. Our shift was too large in 13 of the 14 where our defect was charged (mostly O–H), and too small in 15 of the 22 where it was neutral. On 6 shifts between two forms of a guest, mostly in heavily doped or implanted samples, r²SCAN's mean miss was 2.55 eV (89%), with every sign right. Most of that miss is from two shifts in SiO₂ between forms of opposite charge, which it made about 2.5 times too large.", "known_error": "In our tests in r²SCAN, a cell about twice as large moved 35 shifts at 16 charged defects by a mean 0.02 eV (1.5% of their mean size) and at most 0.08, and 12 shifts at 6 neutral ones by a mean 0.04 eV (6%) and at most 0.15, at a deep defect in silicon. A cutoff of 600 eV with harder PAW files for the light elements moved 20 shifts by a mean 0.01 eV (0.7%). Like atoms' core levels in the perfect cells differ by up to 0.04 eV, and mostly by under 0.01, so a shift of under 0.1 eV means little. Searching 61 defects again, with three times the random moves, found a lower state at 7 of their 183 stable charges (4%).", "notes": ["With one k-point, atoms that should be alike beside a deep defect in silicon can differ in their places and shifts, and the most shifted of them is the one given. This host's narrow gap probably gives it the same error.", "In our tests on a few gas molecules, the frozen core of this PAW file for P made P 2p shifts about 8% larger than all-electron ΔSCF's in PySCF."], "lines": [{"line": "O 1s", "atom": "O2", "which": "the defect's own O", "neighbours_in_r²SCAN": "1 P at 1.52 Å", "Bader_charge_in_r²SCAN_e": -1.45, "against": "the line of O_P(+1) in the same crystal", "shift_eV": {"r²SCAN": 0.7, "HSE06": 0.62, "PBEsol": 0.59}, "agreement_between_methods": "The three methods agree on the sign. They span 0.11 eV, or 17% of their mean size.", "parts_in_r²SCAN_eV": {"initial_state": -0.35, "screening": 1.05}, "alignment_and_images_included_in_r²SCAN_eV": 0.33, "reference_sites_in_r²SCAN": [{"neighbours": "4 In at 2.34 Å", "Bader_charge_e": -1.14}]}, {"line": "P 2p", "atom": "P1", "which": "part of the defect itself, on no site of P's own or sharing one", "neighbours_in_r²SCAN": "1 O at 1.52 Å and 3 P at 2.25 Å", "Bader_charge_in_r²SCAN_e": 1.24, "against": "the line of P in the perfect crystal", "shift_eV": {"r²SCAN": 4.2, "HSE06": 4.24, "PBEsol": 3.76}, "agreement_between_methods": "The three methods agree on the sign. They span 0.48 eV, or 12% of their mean size.", "parts_in_r²SCAN_eV": {"initial_state": 3.64, "screening": 0.56}, "alignment_and_images_included_in_r²SCAN_eV": 0.47, "reference_sites_in_r²SCAN": [{"neighbours": "4 In at 2.56 Å", "Bader_charge_e": -0.82}]}, {"line": "In 3d", "atom": "In6", "which": "the In whose bonds the defect changes most, or one of several such, which is on or near a site of its own, 2.9 Å from the nearest part of the defect", "neighbours_in_r²SCAN": "3 P at 2.50 to 2.51 Å", "Bader_charge_in_r²SCAN_e": 0.82, "against": "the line of In in the perfect crystal", "shift_eV": {"r²SCAN": 1.17, "HSE06": 1.26, "PBEsol": 1.07}, "agreement_between_methods": "The three methods agree on the sign. They span 0.19 eV, or 16% of their mean size.", "parts_in_r²SCAN_eV": {"initial_state": 1.19, "screening": -0.02}, "alignment_and_images_included_in_r²SCAN_eV": 0.45, "reference_sites_in_r²SCAN": [{"neighbours": "4 P at 2.56 Å", "Bader_charge_e": 0.82}]}], "structure_in_r²SCAN": {"shape": "One P lies on a 4-fold site of In, with 1 O at 1.52 Å and 3 P at 2.25 Å. One O lies between the sites, with 1 P at 1.52 Å. A 4-fold site of P is empty, 2.57 Å from the P and 1.05 Å from the O. Those two atoms are 1.52 Å apart.", "largest_force_eV_per_Å": 0.02, "triplet_above_the_closed_shell_at_this_structure_and_k_point_eV": 1.37, "nearest_and_most_shifted_atoms": {"columns": "atom, x, y and z (Å from the defect's middle), Bader charge (e), and initial-state shift (eV; In 3d, O 1s and P 2p) from its own site in the perfect crystal, or for one of the defect's own atoms from its reference. The initial-state shifts of In are rough here, with the d shell frozen, which has moved them by up to 0.6 eV, or more than their size", "rows": ["P1 0.788 -0.788 0.788 +1.24 +3.64", "O2 -0.091 0.088 -0.089 -1.45 -0.35", "P3 -0.454 -2.114 2.115 -0.58 +1.30", "P4 2.116 -2.113 -0.456 -0.58 +1.30", "P5 2.116 0.457 2.114 -0.58 +1.30", "In6 -2.392 -1.001 -2.394 +0.82 +1.29", "In7 -2.394 2.396 1.002 +0.82 +1.29", "In8 1.004 2.396 -2.396 +0.82 +1.29", "In9 -2.077 -3.697 0.758 +0.84 +0.81", "In10 -2.076 -0.757 3.698 +0.84 +0.81", "In11 0.760 -3.696 -2.078 +0.84 +0.81", "In12 0.760 2.079 3.697 +0.84 +0.81", "In13 3.700 -0.757 -2.079 +0.84 +0.81", "In14 3.699 2.079 0.758 +0.84 +0.81", "In15 0.871 -3.730 3.730 +0.83 +0.64", "In16 3.732 -3.729 0.868 +0.83 +0.64"]}, "references": {"O_P(+1)": "One O lies on a 4-fold site of P, with 4 In at 2.34 Å."}, "primitive_cell_Å": ["2.9534 -2.9534 0.0000", "-2.9534 0.0000 -2.9533", "2.9534 2.9534 0.0000"], "supercell_matrix": [[-3, -6, -3], [-3, 0, 3], [-3, 0, -3]], "nearest_image_Å": 17.7}, "run_times": ["r²SCAN relaxation in VASP, with core levels and a triplet's single point, 2 runs (216 atoms): 2,052 to 4,230 s each on 16 vCPUs (AMD EPYC, Intel Xeon).", "r²SCAN relaxation of the perfect cell in VASP, with core levels (216 atoms): 463 s on 16 vCPUs (Intel Xeon).", "r²SCAN single point in VASP, and its Bader charges in critic2, 3 runs (216 atoms): 436 to 783 s each on 16 vCPUs (AMD EPYC).", "r²SCAN single points without a core hole and with each, in VASP, from a semilocal warm-up, 5 runs (216 atoms): 1,301 to 2,259 s each on 16 vCPUs (AMD EPYC, Intel Xeon).", "HSE06 single point without a core hole, in VASP, from a semilocal warm-up, 5 runs (216 atoms): 1,694 to 3,259 s each on 16 vCPUs (AMD EPYC, Intel Xeon).", "HSE06 single point with a core hole, in VASP, from a semilocal warm-up, 6 runs (216 atoms): 2,378 to 4,084 s each on 16 vCPUs (AMD EPYC, Intel Xeon).", "PBEsol single points without a core hole and with each, in VASP, from a semilocal warm-up, 5 runs (216 atoms): 555 to 934 s each on 16 vCPUs (AMD EPYC, Intel Xeon).", "PBEsol single point without a core hole, in VASP, from a semilocal warm-up (216 atoms): 196 s on 16 vCPUs (Intel Xeon)."]}